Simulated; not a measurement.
{"formula": "BiPdSe", "space_group": "P2_13", "property": "optical response and colour of a metal", "method": {"name": "r²SCAN", "program": "dft", "known_error": "In our tests on 21 metals, its reflectance near 633 nm missed the measured one by 4 percentage points in the median, but by 19 to 28 in copper, TiN and AuAl₂, and in an earlier test by 38 in VN."}, "notes": ["The spectrum is that of independent particles, without local fields or spin–orbit coupling. The free electrons' damping isn't calculated, but taken as 0.1 eV. The transitions between bands are smeared by 0.1 eV, and their lifetimes, which would smooth peaks and dips, are left out.", "A reflectance is a flat surface's at normal incidence, and the colour is that of its mirror reflection in daylight. They and ε are means over polarisations. The film is free-standing and has that mean ε, and the sunlight is AM1.5G. The sphere is far smaller than the wavelength, and a value for a range is a mean over photon energy. The dip is the lowest clear local minimum from 390 to 750 nm, and its place is only rough.", "The lowest plasmon is taken as the first energy at which ε₁ rises through zero with an ε₂ under 2, or under 5 if that zero is sharp. The strongest peak of energy loss can lie far higher. Over 8 eV ε₁ often grazes zero, so the plasmon can be many eV wide, and another zero could have counted. Its energy hasn't been tested against measurement."], "structure": {"cell": {"a": 6.497}, "sites": [["Bi", "4a", 0.3719, 0.3719, 0.3719], ["Pd", "4a", 0.0105, 0.0105, 0.0105], ["Se", "4a", 0.6184, 0.6184, 0.6184]], "relaxed_in": "r²SCAN", "starting_structure": "a calculated one from the Materials Project"}, "values": {"unscreened_plasma_energy_of_free_electrons_eV": 2.85, "lowest_plasmon_eV": 16.27, "interband_onset_eV": null, "reflectance_percent": {"450 nm": 51, "550 nm": 49, "633 nm": 51, "650 nm": 52}, "permittivity_at_633_nm": {"ε1": 2.8, "ε2": 20}, "dip_in_reflectance": {"wavelength_nm": 490, "reflectance_percent": 47}, "interband_ε2": {"0.5 eV": 72, "0.75 eV": 40, "1 eV": 22, "1.25 eV": 21, "1.5 eV": 25, "2 eV": 19, "3 eV": 18, "5 eV": 5.3}, "colour_CIELAB": {"L*": 76, "a*": 3, "b*": -1, "C*": 3}, "sunlight_absorbed_by_an_opaque_piece_percent": 46, "daylight_through_a_10_nm_film_percent": 25, "absorption_of_a_small_sphere_in_water_um2_per_um3": {"400 to 700 nm": 13, "700 to 1350 nm": 5.3}, "mean_interband_ε2_from_800_to_2500_nm": 32}, "ground_state": {"method": "r²SCAN", "program": "dft", "energy_above_hull_meV_per_atom": 0, "magnetic_order": "none"}, "notes_on_the_results": {"notes": ["The DFT code found the electrons' ground state again for the spectrum, with its own PAW datasets, at the structure that an earlier build had relaxed. The spectrum's ε₁ includes, at each photon energy, the part from the empty bands above those that are summed, and from the atoms' cores where their datasets allow that.", "The mean ε₁ first rises through zero at 0.31 eV, but with an ε₂ of 70 that is too damped to count as a plasmon. The lowest zero that is sharp, or has little loss, is the plasmon at 16.27 eV.", "Up to 8 eV, the mean ε₂ of the transitions between bands has local peaks of 72 at 0.5 eV, 25 at 1.6 eV and 5.3 at 6.7 eV. It is already over 1 at 0.3 eV, the lowest energy that is looked at, so no onset is given. A clear window, in which it stays under 1 just above the plasmon, is looked for only where the plasmon lies under 5 eV.", "The absorption of a small sphere of it in water has no strong, clear peak between 0.5 and 5 eV, but rises to 99 μm² per μm³ by 5 eV. The sphere's plasmon needs ε₁ near −3.5 and a small ε₂.", "ε₁ only grazes zero at the plasmon of 16.27 eV, so a small change in ε₁ would remove that crossing. At energies just above the plasmon it stays under 0.01, and it turns negative again at 16.33 eV. Its widest positive stretch after that is from 17.47 eV to the spectrum's end, at 23.93 eV."]}, "run_times": {"this_property": ["r²SCAN single point with independent-particle optics (12 atoms, 250 k-points, 99 empty bands, k·p interpolation between the k-points): 37 s on 16 vCPUs (Intel Xeon)."]}}